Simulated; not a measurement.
{"formula": "BaTi5O11", "space_group": "P2_1/c", "property": "point defect", "of": {"defect": "interstitial H"}, "method": {"name": "DD-RSH-CAM supercell at one k-point, with the atoms relaxed from where r²SCAN left them after a search in PBEsol, and corrected for its size, with r²SCAN's changes of energy in a larger supercell of 272 atoms", "program": "VASP 6.6.1, with our DFT code for the band gap and the permittivities, and pydefect 0.10.1 for the correction", "known_error": "Hydrogen's levels were 0.13 eV from measured ones on average in eight semiconductors, though in wide gaps it came out deep where a shallow state is also seen; those tests had no larger supercell and no relaxation in the hybrid."}, "notes": ["Charges from +1 to −1 were calculated, in a supercell of 136 atoms whose images lie 9.9 Å apart. There, at one mean-value k-point, away from Γ, VASP relaxed 43 defect structures with PBEsol, and then, with r²SCAN, the best at each charge that the defect held. A relaxation stops, often at its first step in the second functional, once it is predicted to gain under 4 meV more in the first or 8 meV in the second, and that gain is counted. One that runs out of steps may have up to 50 meV left. The size correction (after Kumagai and Oba) uses a static permittivity of 41 to 60 by axis.", "Only its likeliest places were calculated, so a lower one may have been missed. Only the nearest neighbours are listed, so longer bonds may be left out.", "The remaining notes are on the crystal's structure and ground state.", "In a wide-gap oxide of Ti, V, Nb, Ta, Mo or W, the gap in r²SCAN is typically 0 to 15% below the measured edge of absorption, by our tests."], "caution": "Some of these results are doubtful; see the notes after them.", "values": {"host_band_gap_eV": 5.53, "stable_charges": null, "transition_levels": [{"charges": "+1/0", "above_valence_band_eV": null, "below_conduction_band_eV": null}]}, "structure": {"cell": {"a": 7.545, "b": 14.091, "c": 9.939, "beta": 130.28}, "sites": [["Ba", "4e", 0.0344, 0.0823, 0.2346], ["Ti", "4e", 0.0239, 0.661, 0.6559], ["Ti", "4e", 0.2395, 0.1758, 0.6894], ["Ti", "4e", 0.295, 0.6611, 0.0512], ["Ti", "4e", 0.4764, 0.5095, 0.7314], ["Ti", "4e", 0.4906, 0.1743, 0.07], ["O", "4e", 0.0195, 0.6037, 0.84], ["O", "4e", 0.0123, 0.7477, 0.0063], ["O", "4e", 0.2114, 0.5716, 0.6713], ["O", "4e", 0.2346, 0.2394, 0.8709], ["O", "4e", 0.2474, 0.0871, 0.0254], ["O", "4e", 0.2666, 0.7412, 0.8749], ["O", "4e", 0.2809, 0.0833, 0.5835], ["O", "4e", 0.2991, 0.5909, 0.2281], ["O", "4e", 0.4799, 0.2412, 0.2428], ["O", "4e", 0.4988, 0.0979, 0.9119], ["O", "4e", 0.5063, 0.5745, 0.1065]], "relaxed_in": "r²SCAN", "starting_structure": "a measured one from the Crystallography Open Database"}, "ground_state": {"method": "r²SCAN", "program": "our DFT code", "energy_above_hull_meV_per_atom": 1, "magnetic_order": "none"}, "notes_on_the_results": {"notes": ["VASP then relaxed the perfect cell and three of the defect's structures in DD-RSH-CAM, on the same lattice. The perfect cell's atoms moved by up to 0.11 Å, which gained 0.82 eV, and the defect's structures were given the same moves beforehand. The valence-band top is the perfect cell's highest level, moved by r²SCAN's step from its k-point to the true top. The gap of 5.53 eV is DD-RSH-CAM's by our DFT code on r²SCAN's structure, plus the 0.17 eV by which relaxing widened it at the cell's k-point. DD-RSH-CAM's share of exact exchange falls from 100% at short range to 18% at long range, which is the inverse of the crystal's electronic permittivity, and is half way between at 0.3 Å. Where a band edge is made of d levels whose shell isn't full, DD-RSH-CAM's gap can be far too wide: by 1 to 3 eV in the monoxides from MnO to NiO (Liu et al., 2020, J. Phys.: Condens. Matter 32, 015502). In our tests it is 0.7 eV too wide in TiO₂, whose shell is empty, and in LiCoO₂, whose cobalt has no moment, it is 6.5 eV where HSE06 gives 4.2.", "The study in r²SCAN has these doubts. An electron traps itself beside it by 0.41 eV, and in the perfect crystal by 0.36 eV, so the defect hardly binds it, and the energy and levels at a charge of 0 aren't counted. The hybrid started only from its structures, so a level beside a charge of 0 isn't settled here either.", "With r²SCAN, VASP also relaxed the states that are stable or nearly so in a larger supercell, of 272 atoms whose images lie 15.3 Å apart, and corrected them likewise. That changed their energies by 0.00 eV at +1, −0.01 eV at 0 and +0.01 eV at −1. DD-RSH-CAM wasn't run in that cell, and its energies at those charges are given the same changes.", "As the Fermi level rises through the gap, the defect's charge seems to go from +1 to 0. (+1/0) isn't settled, and came out 4.10 eV above the valence-band top and 1.43 eV below the conduction-band bottom. No negative state was found to be stable in the gap (but no starting structure put a second electron into the first one's distortion).", "Counting from the valence-band top, the study from r²SCAN's energies, in HSE06's gap of 4.3 eV, has (+1/0) at 3.88 eV. That puts (+1/0) 0.41 eV below HSE06's conduction-band bottom. That study's energy at a charge of 0 isn't plain r²SCAN's, whose self-interaction tends to spread a carrier. The trapped electron's energy is taken from its orbital, as calculated in the same structure without that carrier. Not all of that study's levels are settled.", "At a charge of +1, it has 1 O at 0.97 Å. At a charge of 0, with one unpaired electron and 95% of the atoms' spin on one Ti, it has 1 O at 0.97 Å.", "At a charge of −1 it can rearrange, but the best such structure that was found misses being stable by 0.64 eV where it comes nearest: it has 2 Ti at 1.73 to 1.78 Å and 4 O at 2.03 to 2.08 Å.", "The defect's own relaxation in DD-RSH-CAM gained 0.03 eV at +1, 0.50 eV at 0 and 0.04 eV at −1. With self-interaction taken out, the study in r²SCAN traps an electron 0.41 eV from the conduction-band bottom, at a charge of 0. Methods can differ by half an eV or more on such a carrier, even on one structure.", "From H₂ gas at 1000 K and 1 bar, whatever else that would form, H⁺ costs −3.43 eV with the Fermi level at the valence-band top.", "The following capture's numbers are only for information, and aren't settled, since its level isn't. At a charge of 0 the defect can capture a hole from the valence-band top, which frees 4.10 eV. The atoms then move, by 1.5 amu^½ Å in mass-weighted distance, and give 1.19 eV to phonons, so the emission peaks at 2.91 eV. Of that relaxation, 0.26 eV is the correction for the cell's size, mostly for the ions' polarisation beyond it. The motion and its forces are only those within the cell. By the forces that set off that motion, the phonons' mean energy is 91 meV, and so the Huang–Rhys factor is 13. That makes the band 0.77 eV wide at half its height in the cold, and 0.80 eV at 300 K. The two states' parabolas cross 1.8 eV up, which is the classical barrier to capture without light. Any error in DD-RSH-CAM's gap passes into these energies."]}, "run_times": {"this_property": ["Our DFT code, r²SCAN DFPT permittivity and Born charges with their ground state (68 atoms, 12 k-points, further k-points of its own for the field's response): 90 s on 16 vCPUs (AMD EPYC).", "Our DFT code, RPA@r²SCAN dielectric matrix at one q-point with its ground state (68 atoms, 1 k-point, 3,363 empty bands, 100 eV screening cutoff): 3.6 min on 16 vCPUs (AMD EPYC).", "Our DFT code, DD-RSH-CAM single point (68 atoms, 8 k-points): 6.4 min on 32 vCPUs (Intel Xeon).", "Our DFT code, DD-RSH-CAM's screened stand-in single point with band energies (68 atoms, 8 k-points, bands at 4 k-points): 10 min on 32 vCPUs (AMD EPYC).", "Our DFT code, r²SCAN single point (68 atoms, 12 k-points): 27 s on 4 vCPUs (Intel Xeon 6975P-C).", "Our DFT code, HSE06 single point with band energies (68 atoms, 8 k-points, bands at 4 k-points): 9.8 min on 32 vCPUs (Intel Xeon).", "Our DFT code, r²SCAN single point with band energies (68 atoms, 24 k-points, bands at 4 k-points): 56 s on 4 vCPUs (AMD EPYC 9R45).", "Our DFT code, r²SCAN DFPT Γ-point phonons, permittivity and Born charges with their ground state (68 atoms, 12 k-points, further k-points of its own for the field's response): 8.8 min on 16 vCPUs (AMD EPYC).", "pydefect, finite-size charge corrections, 58 runs: 2 to 9 s each on 4 vCPUs (AMD EPYC), summing to 3.0 min.", "Its runs, timed or not, include those on the perfect crystal, and the semilocal search for the defect's structures."]}}